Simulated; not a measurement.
{"formula": "BeAl2O4", "space_group": "Pnma", "property": "the elastic constants, and the bulk, shear and Young's moduli, in a hybrid", "method": {"name": "small strains in a hybrid, starting from the crystal as relaxed in HSEsol", "program": "dft", "run_in": "HSEsol", "as_run": ["The DFT code strained the relaxed crystal in HSEsol. Its stresses are corrected for a coarse k-mesh by runs of r²SCAN."], "in_general": "The crystal is strained slightly along each independent direction, in the hybrid that relaxed it and its own magnetic order. Each cell's atoms are relaxed on a coarse k-mesh, and r²SCAN's change of stress on a fine one corrects for that, except in a magnetic or correlated insulator, or where a strain nearly closes r²SCAN's gap. The moduli are Hill's means at 0 K. The DFT code relaxes the crystal and each strained cell's atoms, and gives the stresses. Our own scripts combine them and fit the constants."}, "notes": ["The DFT code strained the relaxed crystal in HSEsol. Its stresses are corrected for a coarse k-mesh by runs of r²SCAN."], "structure": {"cell": {"a": 9.338, "b": 5.437, "c": 4.396}, "sites": [["Be", "4c", 0.0926, 0.25, 0.4324], ["Al", "4a", 0, 0, 0], ["Al", "4c", 0.2725, 0.25, 0.9947], ["O", "4c", 0.0903, 0.25, 0.7867], ["O", "4c", 0.4333, 0.25, 0.2408], ["O", "8d", 0.1634, 0.0157, 0.2562]], "relaxed_in": "HSEsol", "starting_structure": "a measured one from the Crystallography Open Database"}, "values": {"bulk_modulus_in_GPa": 245, "shear_modulus_in_GPa": 167, "Young's_modulus_in_GPa": 408}, "notes_on_the_results": {"notes": ["Elastic constants in GPa (atoms relaxed under strains of about 1%, x along a and y in the plane of a and b): C₁₁ = 457, C₁₂ = 132, C₁₃ = 118, C₂₂ = 484, C₂₃ = 112, C₃₃ = 545, C₄₄ = 152, C₅₅ = 160, C₆₆ = 154.", "A polycrystal, by Hill's mean: bulk modulus 245 GPa, shear modulus 167 GPa, Young's modulus 408 GPa, Poisson's ratio 0.22.", "Held at the hybrid's lattice and not its own, and with its atoms relaxed, r²SCAN gives a bulk modulus of 255 GPa and a shear modulus of 171 GPa."]}, "run_times": {"this_calculation": ["r²SCAN relaxation in a fixed cell for the elastic constants, 7 runs (28 atoms, 80 k-points): from 29 s (5 steps) to 46 s (6 steps) on 16 vCPUs (AMD EPYC), summing to 4.7 min.", "HSEsol relaxation in a fixed cell for the elastic constants, 6 runs (28 atoms, 18 k-points): from 67 s to 3.1 min (both of those: 4 steps) on 16 vCPUs (AMD EPYC), summing to 12 min.", "r²SCAN single point for the elastic constants, 12 runs (28 atoms): from 3 s (18 k-points) to 9 s (80 k-points) on 4 vCPUs (AMD EPYC), summing to 73 s.", "Together these used 4.5 vCPU-hours."]}}